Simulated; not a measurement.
{"formula": "Ni8Sb", "space_group": "I4/mmm", "property": "optical response and colour of a metal", "method": {"name": "r²SCAN", "program": "dft", "known_error": "In our tests on 21 metals, its reflectance near 633 nm missed the measured one by 4 percentage points in the median, but by 19 to 28 in copper, TiN and AuAl₂, and in an earlier test by 38 in VN."}, "notes": ["The spectrum is that of independent particles, without local fields or spin–orbit coupling. The free electrons' damping isn't calculated, but taken as 0.1 eV. The transitions between bands are smeared by 0.1 eV, and their lifetimes, which would smooth peaks and dips, are left out.", "A reflectance is a flat surface's at normal incidence, and the colour is that of its mirror reflection in daylight. They and ε are means over polarisations. The film is free-standing and has that mean ε, and the sunlight is AM1.5G. The sphere is far smaller than the wavelength, and a value for a range is a mean over photon energy.", "These are the figures of the magnetic order that is given, and can change much with that order. The plasma energy and colour can be far off if the moments are false.", "The lowest plasmon is taken as the first energy at which ε₁ rises through zero with an ε₂ under 2, or under 5 if that zero is sharp. The strongest peak of energy loss can lie far higher. Over 8 eV ε₁ often grazes zero, so the plasmon can be many eV wide, and another zero could have counted. Its energy hasn't been tested against measurement.", "The remaining notes are on the crystal's structure and ground state.", "r²SCAN can give a metal moments that are too large, or that the real one lacks, and can choose the wrong order."], "values": {"unscreened_plasma_energy_of_free_electrons_eV": 4.67, "least_unscreened_plasma_energy_over_polarisations_eV": 4.6, "polarisation_of_plasmon_and_onset": "none, as they are those of the mean ε", "lowest_plasmon_eV": 16.09, "interband_onset_eV": null, "reflectance_percent": {"450 nm": 59, "550 nm": 64, "633 nm": 66, "650 nm": 67}, "permittivity_at_633_nm": {"ε1": -11, "ε2": 19}, "interband_ε2": {"0.5 eV": 89, "0.75 eV": 52, "1 eV": 40, "1.25 eV": 34, "1.5 eV": 31, "2 eV": 19, "3 eV": 10, "5 eV": 7.1}, "plasmonic_quality_−ε1/ε2_at_633_nm": 0.58, "colour_CIELAB": {"L*": 84, "a*": -1, "b*": 5, "C*": 5}, "sunlight_absorbed_by_an_opaque_piece_percent": 31, "daylight_through_a_10_nm_film_percent": 24, "width_of_hyperbolic_range_eV": 0.0, "absorption_of_a_small_sphere_in_water_um2_per_um3": {"400 to 700 nm": 18, "700 to 1350 nm": 3.8}, "mean_interband_ε2_from_800_to_2500_nm": 45}, "structure": {"cell": {"a": 7.548, "c": 3.608}, "sites": [["Ni", "8h", 0.3278, 0.3278, 0], ["Ni", "8i", 0.3406, 0, 0], ["Sb", "2a", 0, 0, 0]], "relaxed_in": "r²SCAN", "starting_structure": "a calculated one from the Alexandria database"}, "ground_state": {"method": "r²SCAN", "program": "dft", "energy_above_hull_meV_per_atom": 56, "magnetic_order": "ferromagnetic"}, "notes_on_the_results": {"notes": ["The free electrons' plasma energy is 4.67 eV (4.6 across c and 4.8 along c). The mean ε₁ first rises through zero at 4.34 eV, but with an ε₂ of 5.2 that is too damped to count as a plasmon. The lowest zero that is sharp, or has little loss, is the plasmon at 16.09 eV.", "Up to 8 eV, the mean ε₂ of the transitions between bands has a local peak of 7.3 at 5.2 eV. It is already over 1 at 0.3 eV, the lowest energy that is looked at, so no onset is given. A clear window, in which it stays under 1 just above the plasmon, is looked for only where the plasmon lies under 5 eV.", "Between 0.5 and 5 eV, a small sphere of it in water absorbs with its most prominent peak at 3.97 eV, where its cross-section for each volume is 69 μm² per μm³ and ε is −2.0 + 5.4i for the polarisation that absorbs most. The sphere's plasmon needs ε₁ near −3.5 and a small ε₂.", "From 5.86 eV to 5.96 eV, ε₁ is negative for one polarisation and positive for another, and that is the widest of several such stretches. But to count as hyperbolic it has to be larger in size than ε₂ in both, and no such range is 0.05 eV wide. Within that stretch it comes nearest at 5.93 eV, where ε is −0.25 + 7.1i across c and 0.23 + 7.6i along c."]}, "run_times": {"this_property": ["r²SCAN single point with independent-particle optics (9 atoms, 1,296 k-points, 324-point k-mesh for the optics, 157 bands, k·p interpolation between the k-points, spin-polarised): 62 s on 16 vCPUs (AMD EPYC)."]}}